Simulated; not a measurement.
{"formula": "AgScSnS4", "space_group": "Imma", "property": "spin–orbit splittings at the band edges", "method": {"name": "r²SCAN with spin–orbit coupling", "program": "dft", "known_error": "In our tests on 11 semiconductors with no atom heavier than tellurium, r²SCAN's split-off energies were typically 5% under the measured ones (in Carrier and Wei, arXiv:cond-mat/0403409), while its gaps are usually too narrow, and its spin splittings have had only one test against measurement (Sakano et al., arXiv:1205.3005)."}, "notes": ["The bands, and so the gap, were made self-consistent with spin–orbit coupling, with no atom moved.", "The crystal has an inversion, which with time reversal keeps every level twofold, so no band's spins are split.", "Coordinates of k are in the reciprocal axes of the conventional cell.", "The remaining notes are on the crystal's structure and ground state.", "r²SCAN puts Cu's and Ag's filled d levels too high, so such a compound's gap is typically 0.6 to 1.1 eV too narrow, and can close."], "values": {"r²SCAN_gap_without_the_coupling_eV": 0.37, "r²SCAN_gap_with_the_coupling_eV": 0.37, "valence_top_at": "near k = (0.21, 0, 0)", "conduction_bottom_at": "Γ", "valence_spin_splitting_meV": 0, "valence_spin_splitting_coefficient_α_eV_Å": 0, "conduction_spin_splitting_meV": 0, "conduction_spin_splitting_coefficient_α_eV_Å": 0}, "structure": {"cell": {"a": 7.577, "b": 7.634, "c": 10.777}, "sites": [["Ag", "4e", 0, 0.25, 0.6343], ["Sc", "4c", 0.25, 0.25, 0.25], ["Sn", "4a", 0, 0, 0], ["S", "8h", 0, 0.0203, 0.2373], ["S", "8i", 0.2323, 0.25, 0.0065]], "relaxed_in": "r²SCAN", "starting_structure": "a calculated one from the Alexandria database"}, "ground_state": {"method": "r²SCAN", "program": "dft", "energy_above_hull_meV_per_atom": 0, "magnetic_order": "none"}, "notes_on_the_results": {"notes": ["Without the coupling, neither edge is a threefold level that lies clear of the other bands, so no split-off energy is given."]}, "run_times": {"this_property": ["r²SCAN+SOC single point with band energies (14 atoms, 48 k-points, with a search for the band edges over many further k-points): 17 s on 16 vCPUs (AMD EPYC)."]}}